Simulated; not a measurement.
{"formula": "LaBi2O4I", "space_group": "P4/mmm", "property": "dielectric response", "method": {"name": "r²SCAN perturbation theory, at 0 K", "program": "dft", "known_error": "In our tests of r²SCAN on salts of Pb or Bi, without spin–orbit coupling, the static permittivity was typically 17% from the measured one and up to 68% (12 crystals), and no electronic permittivity under 10 was compared with a measurement."}, "notes": ["The indices and the reflectance, at normal incidence, hold well below the gap and above the vibrations, and the polarisability is by Clausius and Mossotti's relation. A single permittivity is a mean over directions, and the single index and the reflectance follow from the mean electronic permittivity. The principal indices are listed lowest first, and the birefringence is their spread.", "Tensors have x along a and y in the plane of a and b, and a Born tensor is that of the atom at its site's listed position, with a row for each direction of the field.", "The listed frequencies are harmonic, at Γ and transverse, with each degenerate set given once. Stability away from Γ wasn't calculated.", "The remaining notes are on the crystal's structure and ground state.", "The gap in r²SCAN is typically 20 to 30% too narrow, by our tests.", "With spin–orbit coupling a gap in r²SCAN is usually too narrow, so it needn't be nearer the real one than the gap without."], "caution": "Some of these results are doubtful; see the notes after them.", "values": {"static_permittivity": 34.2, "electronic_permittivity": 6.08, "ionic_permittivity": 28.1, "refractive_index": 2.47, "principal_refractive_indices": [2.296, 2.547, 2.547], "birefringence": 0.251, "reflectance_below_the_gap": 0.179, "electronic_polarisability_Å3_per_formula_unit": 23.6, "static_permittivity_tensor": [[43.2, 0, 0], [0, 43.2, 0], [0, 0, 16.2]], "electronic_permittivity_tensor": [[6.49, 0, 0], [0, 6.49, 0], [0, 0, 5.27]], "born_charges_e": [{"site": "La", "mean": 4.47, "tensor": [[3.79, 0, 0], [0, 3.79, 0], [0, 0, 5.82]]}, {"site": "Bi", "mean": 4.63, "tensor": [[5.5, 0, 0], [0, 5.5, 0], [0, 0, 2.9]]}, {"site": "O", "mean": -2.96, "tensor": [[-4.13, 0, 0], [0, -2.31, 0], [0, 0, -2.46]]}, {"site": "I", "mean": -1.89, "tensor": [[-1.94, 0, 0], [0, -1.94, 0], [0, 0, -1.78]]}], "infrared_active_frequencies_cm-1": [48, 67, 103, 196, 245, 388, 404], "permittivity_that_each_adds": [12.5, 2.4, 2.03, 0.04, 9.74, 1.21, 0.22], "other_optical_frequencies_cm-1": [53, 112, 239, 296, 371, 414, 502], "highest_polar_longitudinal_frequency_cm-1": 507}, "structure": {"cell": {"a": 4.008, "c": 9.791}, "sites": [["La", "1a", 0, 0, 0], ["Bi", "2h", 0.5, 0.5, 0.2607], ["O", "4i", 0, 0.5, 0.1539], ["I", "1b", 0, 0, 0.5]], "relaxed_in": "r²SCAN", "starting_structure": "a measured one from the Crystallography Open Database"}, "ground_state": {"method": "r²SCAN", "program": "dft", "energy_above_hull_meV_per_atom": 0, "magnetic_order": "none"}, "notes_on_the_results": {"notes": ["The k-mesh may be coarse for the vibrations. It wasn't refined further, since a small error in their forces would change the static permittivity by under 4%.", "Of the 28.1 that the ions add to the mean permittivity, 12.5 comes from the vibration at 48 cm⁻¹ (kinetic energy 81% I and 18% Bi), 9.74 from that at 245 cm⁻¹ (86% O and 12% La) and 2.40 from that at 67 cm⁻¹ (82% I). The polar vibrations' mean frequency, weighted by what each adds and taken over inverse squares, is 67 cm⁻¹.", "The lowest optical vibration's kinetic energy is 81% I and 18% Bi, and the highest one's 96% O.", "The structure's symmetry forbids piezoelectricity."]}, "run_times": {"this_property": ["r²SCAN DFPT Γ-point phonons, permittivity and Born charges with their ground state (8 atoms, 100 k-points, further k-points of its own for the field's response): 26 s on 16 vCPUs (AMD EPYC)."]}}